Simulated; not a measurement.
{"formula": "La4RhGa", "space_group": "C2/c", "property": "orbital make-up of the electronic states", "method": {"name": "r²SCAN, with Löwdin's projections of the states", "program": "our DFT code", "known_error": "In our tests on 61 crystals, our DFT code and VASP agreed within 0.05 eV on a centre and 1 point on a share nine times in ten, but another choice of orbitals often changes a share by 10 to 60% of itself, and typically moves a centre by 0.1 eV, or by 0.3 for an early metal's d and 0.7 for a metal's p."}, "notes": ["Our DFT code projects the states on free atoms' orbitals, made orthogonal by Löwdin's method, and our own script averages over energy, so counts and shares are approximate.", "A shell's centre is the mean energy of the middle 80% of its filled states, over all its element's atoms, and its marks are the means around their 10% and 90% points. Its count includes its share of the bonds, so a formally empty shell has one too.", "Energies are from the Fermi level, and states are counted down to −12 eV, or −17 for La 5d, Ga 4s and Ga 4p. A shell may have gaps between its marks, so its centre is a mean and needn't be a level. Weight in a distant band can pull a mark far out, and the centre too.", "Densities of states are of both spins, and are converged to about 5%, except beside narrow peaks and in dips. Those at the Fermi level are averaged over about 0.1 eV, so beside a steep edge they take in its tail.", "The rest of the states lies in shells that aren't named, such as most elements' outer s, or in no orbital, as between the atoms. Most metals' empty p shells aren't projected on, so their neighbours' counts and shares take in part of that weight.", "The d shell of La is wide enough to take in part of the neighbours' states, so its weight in the filled states and at the Fermi level can be too high.", "The f shell of La is empty in the free atom, so its count is mixed in from other states, and its weight in the filled states and at the Fermi level depends much on the projection."], "caution": "The crystal's structure or ground state is in some doubt; see the notes after the results.", "structure": {"cell": {"a": 9.029, "b": 14.28, "c": 6.314, "beta": 119.27}, "sites": [["La", "8f", 0.1211, 0.1892, 0.0823], ["La", "8f", 0.2178, 0.4327, 0.3252], ["Rh", "4e", 0, 0.0059, 0.25], ["Ga", "4e", 0, 0.6225, 0.25]], "relaxed_in": "r²SCAN", "starting_structure": "a calculated one from the Alexandria database"}, "values": {"filled_shells": {"La 5d": {"electrons_per_atom": 2.2, "centre_eV": -1.45, "lower_mark_eV": -3.8, "upper_mark_eV": -0.3}, "La 4f": {"electrons_per_atom": 0.2, "centre_eV": -1.35, "lower_mark_eV": -3.1, "upper_mark_eV": -0.2}, "Rh 4d": {"electrons_per_atom": 8.2, "centre_eV": -2.74, "lower_mark_eV": -3.3, "upper_mark_eV": -1.7}, "Ga 4s": {"electrons_per_atom": 1.2, "centre_eV": -5.82, "lower_mark_eV": -6.0, "upper_mark_eV": -4.8}, "Ga 4p": {"electrons_per_atom": 2.1, "centre_eV": -1.2, "lower_mark_eV": -2.3, "upper_mark_eV": -0.4}}, "states_at_the_fermi_level_per_eV_per_atom": 0.78, "mean_states_per_eV_per_atom_in_ranges_from_the_fermi_level": {"−1.5 to 0 eV": 0.96, "−0.3 to 0 eV": 0.86, "0 to 0.3 eV": 0.83, "0 to 1.5 eV": 1.27}, "shares_at_the_fermi_level_percent": {"La 5d": 67, "Ga 4p": 9, "La 4f": 7, "Rh 4d": 5, "Ga 4s": 1, "the rest": 12}, "states_at_the_fermi_level_per_eV_per_atom_of_its_element": {"La 5d": 0.78, "La 4f": 0.083, "Rh 4d": 0.22, "Ga 4s": 0.036, "Ga 4p": 0.41}}, "ground_state": {"method": "r²SCAN", "program": "our DFT code", "energy_above_hull_meV_per_atom": 47, "magnetic_order": "ferromagnetic", "kind_of_order_is_decided_in_this_method": false}, "notes_on_the_results": {"notes": ["Within 1.5 eV of the Fermi level the density of states, per eV and atom and averaged over about 0.1 eV, is highest (1.78) at +1.25 eV. Within 1.5 eV of the Fermi level it is lowest (0.77) at +0.05 eV.", "The remaining notes are on the crystal's structure and ground state.", "The magnetic order is undecided, since the lowest states are too close to rank with confidence. DFT often gives a metal weak moments that the real one lacks, so this one's may not be real."]}, "run_times": {"this_property": ["Our DFT code, r²SCAN single point with density of states, 2 runs (12 atoms, 7×7×7 k-mesh, 12×12×12 k-mesh for the density of states, spin-polarised): 4.2 to 5.5 min each on 16 vCPUs (AMD EPYC)."]}}